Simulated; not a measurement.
{"formula": "RbAu(SO4)2", "space_group": "P-1", "property": "Seebeck coefficient against doping and temperature", "of": {"carriers": "holes"}, "method": {"name": "Boltzmann equation at a constant relaxation time, on r²SCAN's bands with spin–orbit coupling", "program": "The DFT code and BoltzTraP2 26.3.1", "known_error": "In our only tests with gaps over 1 eV in r²SCAN, on three oxides and TiCoSb, whose gaps reach 2.2 eV, it fell short of all 14 measured coefficients, typically by a third. Our checks add no k-points between the lines that a note describes, so a value can occasionally be off by several times what they show, above all where many bands cross near an edge, as in a supercell."}, "notes": ["Each mass is that of one parabolic band with as many holes and the same conductivity or Seebeck coefficient.", "The values without an axis are for grains of all orientations side by side. In so low a symmetry the axes are the conductivity's principal ones, which are found anew at each doping and temperature.", "While one sign of carrier conducts, the coefficient depends on how the relaxation time changes with energy, and not on its length. The second set of values has scattering in proportion to the density of states, which in doped crystals missed measurements by more, nearly always falling short, and sometimes had the wrong sign.", "The highest power factor is sought among the dopings of 10¹⁷ to 10²¹ per cm³ that give the coefficient the carriers' own sign, and leave the Fermi level within 0.5 eV of the gap.", "Doping only moves the Fermi level in the static crystal's bands, which is crude at 10²¹ per cm³. Phonon drag and polarons are left out, and whether the crystal can be so doped or so heated isn't calculated.", "The remaining notes are on the crystal's structure and ground state.", "In our tests on compounds of Rh, Ir, Pd, Pt or Au with oxygen or a halogen, the gap in r²SCAN was typically 30 to 50% narrower than HSE06's, which may itself be too wide."], "structure": {"cell": {"a": 4.221, "b": 5.041, "c": 8.89, "alpha": 78.09, "beta": 89.04, "gamma": 74.19}, "sites": [["Rb", "1a", 0, 0, 0], ["Au", "1g", 0, 0.5, 0.5], ["S", "2i", 0.456, 0.614, 0.7363], ["O", "2i", 0.2162, 0.7369, 0.5951], ["O", "2i", 0.2474, 0.6015, 0.313], ["O", "2i", 0.3226, 0.4498, 0.8604], ["O", "2i", 0.4558, 0.1469, 0.2309]], "relaxed_in": "r²SCAN", "starting_structure": "a measured one from the Crystallography Open Database"}, "values": {"net_doping_per_cm3": [1e+18, 1e+19, 1e+20, 1e+21], "seebeck_coefficient_microvolt_per_K": {"300 K": [675, 477, 283, 110], "600 K": [746, 548, 350, 154], "900 K": [775, 577, 378, 179]}, "seebeck_coefficient_with_scattering_by_density_of_states_microvolt_per_K": {"300 K": [615, 418, 227, 94], "600 K": [722, 524, 328, 149], "900 K": [761, 563, 365, 170]}, "seebeck_coefficient_by_axis_microvolt_per_K": {"best conducting": {"300 K": [690, 492, 298, 122], "600 K": [756, 558, 359, 160], "900 K": [780, 581, 382, 181]}, "second": {"300 K": [632, 434, 237, 52], "600 K": [697, 498, 300, 108], "900 K": [746, 548, 350, 163]}, "third": {"300 K": [644, 446, 250, 69], "600 K": [716, 518, 320, 130], "900 K": [768, 570, 373, 183]}}, "conductivity_over_relaxation_time_1e18_per_ohm_m_s": {"300 K": [0.0078, 0.078, 0.76, 6.5], "600 K": [0.0062, 0.062, 0.61, 5.5], "900 K": [0.0052, 0.052, 0.51, 4.7]}, "conductivity_over_relaxation_time_by_axis_1e18_per_ohm_m_s": {"best conducting": {"300 K": [0.017, 0.17, 1.7, 16], "600 K": [0.015, 0.15, 1.5, 14], "900 K": [0.013, 0.13, 1.3, 12]}, "second": {"300 K": [0.0044, 0.043, 0.41, 2.3], "600 K": [0.0023, 0.023, 0.22, 1.6], "900 K": [0.0016, 0.016, 0.16, 1.3]}, "third": {"300 K": [0.0019, 0.019, 0.18, 1.2], "600 K": [0.0012, 0.012, 0.11, 0.88], "900 K": [0.00089, 0.0089, 0.087, 0.75]}}, "fermi_level_below_the_valence_band_top_eV": {"300 K": [-0.14, -0.08, -0.02, 0.07], "600 K": [-0.34, -0.22, -0.1, 0.04], "900 K": [-0.55, -0.37, -0.19, 0.01]}, "conductivity_mass_in_electron_masses": {"300 K": [3.6, 3.6, 3.7, 4.4], "600 K": [4.5, 4.6, 4.6, 5.1], "900 K": [5.5, 5.5, 5.5, 6.0]}, "seebeck_mass_in_electron_masses": {"300 K": [4.1, 4.1, 4.1, 4.0], "600 K": [3.5, 3.5, 3.5, 3.2], "900 K": [3.0, 3.0, 2.9, 2.7]}, "highest_power_factor_over_relaxation_time_1e10_W_per_m_K2_s": {"300 K": 8.8, "600 K": 14, "900 K": 15}, "doping_at_that_power_factor_per_cm3": {"300 K": 5e+20, "600 K": 7e+20, "900 K": 9e+20}, "seebeck_coefficient_at_that_power_factor_microvolt_per_K": {"300 K": 159, "600 K": 183, "900 K": 189}, "gap_of_these_bands_eV": 2.27}, "ground_state": {"method": "r²SCAN", "program": "dft", "energy_above_hull_meV_per_atom": 0, "magnetic_order": "none"}, "notes_on_the_results": {"notes": ["The bands have a gap of 2.27 eV, against a gap of 2.22 eV without spin–orbit coupling.", "Within 0.3 eV of their top, the valence bands have maxima at the zone-boundary point k = (0.5, 0.5, 0) (one valley) and at the zone-boundary point k = (0.5, 0.5, 0.5) (one valley, 0.30 eV lower). Here k is in the reciprocal axes of the conventional cell. Valleys with a barrier of under 15 meV between them count as one. Where two bands cross, the interpolation can make the crossing look like a valley.", "The sums count the calculated bands' states within 1.2 eV of the band edges, with BoltzTraP2's limit on the Fermi function's argument (fd._FD_XMAX) set to 60. For the second set, our script finds the mean squared velocity at each energy in bins of 0.005 meV, on up to eight randomly shifted k-meshes.", "BoltzTraP2 interpolated the bands from 1,284 k-points that symmetry leaves distinct, and misses further points near the edges by about 1 meV. The crystal's lattice planes lie up to 8.7 Å apart, so each k-point near a band edge was put on a line of 16 across the zone, at right angles to those planes. As a check, the sums were repeated with lines of half as many, and with a Fourier series that is smoother from one line to the next, each time with other random shifts. That changes the given tables of Seebeck coefficients and conductivities by 1% or less, with a coefficient's size taken as at least 86 μV/K and at most 500."]}, "run_times": {"this_property": ["r²SCAN+SOC single point with band energies, 2 runs (12 atoms, 60 k-points): 20 s (bands at 101 k-points) and 23 s (bands at 122 k-points) on 16 vCPUs (AMD EPYC).", "r²SCAN+SOC single point with band energies, 5 runs (12 atoms, 60 k-points): from 32 s to 79 s (both of those: bands at 221 k-points) on 16 vCPUs (Intel Xeon), summing to 4.5 min.", "BoltzTraP2, band interpolation and Boltzmann transport, 3 runs (12 atoms, 7 bands): from 17 s (644 irreducible k-points) to 29 s (1,284 irreducible k-points) on 4 vCPUs (Intel Xeon), summing to 75 s.", "BoltzTraP2, band interpolation and search for valleys (12 atoms, 7 bands, 183 irreducible k-points): 3 s on 4 vCPUs (AMD EPYC).", "Together these used 89 vCPU-minutes."]}}